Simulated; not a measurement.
{"material": "amorphous Si₁₆Sb₁₂Te₄₉S₂₃", "family": "selector and phase-change alloys", "design": {"base": "Te", "second": "Si", "second_percent": 16, "third": "Sb", "third_percent": 12, "fourth": "S", "fourth_percent": 23}, "nominal_atomic_percent": {"S": 23.0, "Sb": 12.0, "Si": 16.0, "Te": 49.0}, "method": "One cell of this glass, which learned potentials quenched from the melt and DFT then relaxed. One cell's values scatter about the glass's. The melts were cooled under a load, which was chosen to bring six trial glasses near their measured densities. So fast a quench leaves more disorder than a real glass has, and the composition may really crystallise or unmix. VASP then calculated the cells in r²SCAN+rVV10 at one k-point, without spin. A learned potential proposes how the ions follow a strain or a field, and directions in which it slides are pinned. That can leave one cell's modulus a fifth too high. The moduli are Voigt's averages, an upper bound. Neighbours are counted within 0.4 Å of the sum of their covalent radii but not across four-membered rings, and their means are over the atoms. The mean bond length averages each kind of bond's median. The formation energy is from the elements' crystals and molecules, with no correction. The electrons' responses are plain r²SCAN's. The spectrum is of independent electrons on a finer mesh, with the empty bands raised by HSE06's shift. Tauc's line is fitted where α is 100,000 to 400,000 per cm. The index is at 1550 nm, from that spectrum alone. The index leaves out the defects' absorption, below the Tauc gap or under 0.25 eV in r²SCAN. A nearly gapless cell's index can be a fifth from the others'.", "check_against_measurements": {"summary": "Against measurements on chalcogenide films and glasses, this method's mean error, and its root-mean-square error in a change, were: density 3% low and 4% (32 cases, and 1 with no value); Young's modulus 14% low and 20% (32 cases); index 7% high and 11% (18 cases); dielectric constant κ 4% high and 24% (8 cases, and 2 with no value); Tauc gap 22% low and 29% (27 cases). Over amorphous materials of all sorts, they were 1% high and 2% for 50 bond lengths, and 1% high and 13% for 53 coordination numbers. Between like materials the Tauc gap did no better than predicting no change. There were too few cases to judge dielectric constant κ. No formation energy or thermal conductivity was compared.", "properties": {"density": {"bar": "met", "least_change_taken_as_resolved": "10%"}, "Young's modulus": {"bar": "missed, with an error in a change of 20%, against a bar of 13% and 44% for predicting no change", "least_change_taken_as_resolved": "22%"}, "refractive index": {"bar": "missed, with an error in a change of 11%, against a bar of 3.5% and 22% for predicting no change", "least_change_taken_as_resolved": "13%"}, "mean bond length": {"bar": "missed, with an error in a change of 2.7% among films, against a bar of 2% and 22% for predicting no change", "least_change_taken_as_resolved": "4%"}, "mean coordination number": {"bar": "missed, with an error in a change of 13% (15% among films), against a bar of 10% and 69% for predicting no change", "least_change_taken_as_resolved": "17%"}}, "failed": {"Tauc gap, between like materials": "an error in a change of 29%, against a bar of 9% and 24% for predicting no change"}}, "atoms_in_the_cell": {"S": 23, "Sb": 12, "Si": 16, "Te": 49}, "density_g_per_cm3": 4.317, "youngs_modulus_gpa": 16.506, "mean_coordination": 2.52, "mean_bond_length_angstrom": 2.543, "formation_energy_ev_per_atom": -0.182, "refractive_index": 3.168, "tauc_gap_ev": 1.082, "bulk_modulus_gpa": 12.113, "shear_modulus_gpa": 6.484, "electronic_dielectric_constant": 9.106, "hse06_gap_between_levels_at_gamma_ev": 1.108, "failures": [], "structure_from_the_learned_potential": {"cubic_cell_side_angstrom": 14.931, "positions_angstrom": {"S": [[11.051, 8.478, 4.924], [9.916, 4.289, 0.405], [12.519, 10.742, 7.247], [7.178, 2.798, 13.888], [9.857, 2.61, 12.118], [9.045, 10.133, 6.868], [5.342, 11.789, 13.948], [10.43, 6.272, 12.437], [7.16, 13.519, 11.523], [6.399, 14.708, 14.859], [2.097, 11.223, 1.345], [14.693, 13.464, 1.158], [10.839, 13.795, 7.918], [8.944, 12.34, 13.962], [8.233, 2.288, 2.783], [10.054, 0.786, 14.911], [4.571, 7.47, 2.31], [11.312, 1.404, 3.249], [8.817, 13.829, 2.548], [4.334, 8.697, 14.148], [10.959, 12.176, 4.786], [10.662, 14.213, 11.356], [3.092, 14.349, 0.128]], "Sb": [[14.562, 4.636, 8.637], [1.038, 8.266, 3.16], [5.776, 4.108, 9.029], [14.179, 13.468, 12.489], [6.243, 9.735, 8.759], [14.044, 0.883, 7.747], [1.357, 9.743, 12.749], [11.054, 4.83, 6.889], [2.669, 7.995, 8.932], [7.476, 5.61, 3.23], [6.026, 9.078, 1.028], [6.653, 14.712, 3.405]], "Si": [[9.148, 12.785, 11.867], [11.957, 6.016, 10.96], [6.981, 13.1, 13.594], [12.111, 12.745, 6.52], [7.768, 3.078, 11.825], [10.911, 10.358, 5.892], [9.105, 8.208, 5.878], [9.293, 2.638, 14.155], [4.896, 13.288, 0.51], [1.867, 13.37, 1.597], [9.622, 0.795, 2.073], [9.872, 2.73, 4.152], [14.87, 11.307, 1.12], [3.583, 7.127, 0.449], [11.288, 12.828, 9.815], [11.362, 5.4, 14.185]], "Te": [[9.549, 2.382, 6.595], [14.741, 1.114, 11.298], [7.232, 8.238, 4.205], [13.739, 12.416, 9.927], [2.202, 5.481, 7.541], [11.656, 8.023, 9.49], [7.245, 5.392, 11.009], [3.572, 9.644, 5.166], [1.343, 2.252, 13.338], [11.959, 7.223, 0.888], [5.688, 11.067, 6.228], [1.886, 12.505, 12.192], [11.575, 3.912, 9.599], [14.304, 6.135, 11.948], [4.965, 0.558, 6.68], [7.813, 7.324, 14.678], [4.516, 2.965, 1.737], [1.459, 3.692, 1.699], [10.268, 5.209, 3.79], [3.135, 3.994, 10.39], [14.594, 6.091, 4.342], [9.977, 9.018, 0.064], [6.664, 1.632, 10.089], [3.402, 6.348, 11.833], [0.439, 1.509, 3.173], [0.02, 8.772, 10.483], [5.255, 7.314, 7.845], [13.693, 4.58, 2.198], [2.446, 14.603, 3.714], [4.321, 4.942, 14.354], [13.84, 10.135, 3.083], [13.822, 3.263, 6.2], [4.005, 10.64, 10.164], [13.421, 7.06, 7.571], [3.895, 4.134, 4.136], [9.753, 10.892, 10.388], [4.344, 13.152, 8.326], [1.494, 9.696, 6.892], [8.731, 6.427, 7.574], [7.425, 14.35, 6.047], [1.849, 1.535, 7.689], [13.8, 10.374, 13.963], [3.873, 1.916, 12.279], [13.186, 3.858, 13.563], [1.071, 7.203, 0.52], [6.365, 4.145, 5.398], [5.169, 12.323, 2.821], [14.166, 13.875, 5.718], [2.142, 14.411, 9.601]]}}, "structure_relaxed_by_dft": {"cubic_cell_side_angstrom": 15.071, "positions_angstrom": {"S": [[11.274, 8.61, 5.025], [9.766, 4.44, 0.254], [12.552, 10.864, 7.457], [7.176, 2.786, 13.729], [9.977, 2.747, 12.137], [9.088, 10.225, 6.787], [5.389, 11.839, 14.125], [10.472, 6.411, 12.477], [7.133, 13.684, 11.642], [6.358, 14.818, 14.963], [2.198, 11.179, 1.381], [14.845, 13.345, 1.201], [10.97, 13.982, 8.063], [8.958, 12.497, 14.035], [8.24, 2.387, 2.758], [9.984, 0.9, 14.96], [4.72, 7.203, 2.305], [11.348, 1.545, 3.113], [8.891, 14.073, 2.519], [4.239, 8.467, 14.34], [11.173, 12.335, 4.927], [10.662, 14.385, 11.475], [3.029, 14.332, 0.097]], "Sb": [[14.712, 4.813, 8.802], [1.265, 8.325, 3.253], [6.0, 4.236, 8.862], [14.333, 13.367, 12.82], [6.416, 9.723, 8.867], [14.083, 0.918, 8.19], [1.46, 9.73, 12.811], [11.214, 4.903, 6.821], [2.84, 8.208, 9.199], [7.535, 5.795, 3.044], [5.902, 9.088, 1.025], [6.686, 14.904, 3.357]], "Si": [[9.134, 12.959, 11.947], [12.053, 6.149, 11.053], [6.976, 13.208, 13.705], [12.236, 12.868, 6.72], [7.897, 3.124, 11.725], [11.04, 10.491, 5.993], [9.267, 8.313, 5.805], [9.273, 2.739, 14.134], [4.89, 13.381, 0.483], [1.883, 13.321, 1.609], [9.624, 0.924, 2.0], [9.913, 2.824, 4.094], [0.05, 11.198, 1.168], [3.612, 6.846, 0.514], [11.367, 13.02, 9.964], [11.29, 5.55, 14.284]], "Te": [[9.723, 2.415, 6.543], [14.675, 1.012, 11.919], [7.542, 8.46, 3.979], [13.832, 12.594, 10.162], [2.304, 5.587, 7.65], [11.8, 8.167, 9.626], [7.446, 5.462, 10.881], [3.656, 9.809, 5.305], [1.442, 2.342, 13.435], [11.769, 7.37, 0.906], [5.622, 11.391, 6.516], [1.857, 12.454, 12.171], [11.787, 4.04, 9.618], [14.343, 6.195, 12.172], [4.937, 0.403, 6.708], [7.798, 7.972, 14.351], [4.254, 2.729, 1.663], [1.08, 3.481, 2.03], [10.311, 5.297, 3.744], [3.26, 4.381, 10.122], [0.015, 6.259, 4.75], [10.089, 9.316, 14.953], [6.843, 1.71, 9.943], [3.796, 6.49, 11.827], [0.206, 1.138, 3.385], [0.19, 8.84, 10.483], [5.431, 7.429, 7.733], [13.771, 4.796, 2.822], [2.414, 14.59, 3.74], [4.191, 4.652, 14.431], [14.123, 10.078, 3.188], [14.193, 3.205, 6.455], [4.238, 10.57, 10.433], [13.534, 7.176, 7.64], [3.843, 4.075, 4.013], [9.795, 11.089, 10.45], [4.361, 13.189, 8.398], [1.608, 9.781, 7.086], [8.848, 6.452, 7.417], [7.467, 14.614, 6.013], [1.736, 1.643, 8.08], [14.093, 10.112, 14.22], [3.888, 1.686, 12.08], [13.214, 4.072, 13.778], [1.114, 6.877, 0.823], [6.368, 4.359, 5.169], [5.221, 12.48, 2.825], [14.364, 14.029, 6.17], [2.721, 0.018, 10.2]]}}, "run_times": ["melt and quench on a learned NEP in LAMMPS, and an anneal on PET-MAD-S 1.6, 6 runs (100 atoms): 881 to 941 s each on 4 vCPUs (AMD EPYC).", "r²SCAN+rVV10 relaxation in VASP, 6 runs (100 atoms): 588 to 1,110 s each on 16 vCPUs (AMD EPYC, Intel Xeon).", "r²SCAN response to a field in VASP, with no result, 2 runs: 91 to 5,893 s each on 16 vCPUs (AMD EPYC).", "r²SCAN+rVV10 elastic constants in VASP, 6 runs (100 atoms): 715 to 1,676 s each on 16 vCPUs (AMD EPYC).", "HSE06 levels in VASP, 4 runs (100 atoms): 155 to 223 s each on 16 vCPUs (AMD EPYC, Intel Xeon).", "r²SCAN optical spectrum in VASP, 4 runs (100 atoms): 627 to 911 s each on 16 vCPUs (AMD EPYC, Intel Xeon).", "r²SCAN response to a field in VASP, 2 runs (100 atoms): 2,946 to 4,643 s each on 16 vCPUs (AMD EPYC).", "r²SCAN+rVV10 force constants in VASP, 2 runs (100 atoms): 517 to 568 s each on 16 vCPUs (AMD EPYC)."]}